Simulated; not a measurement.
{"formula": "Mg3HfTi2N6", "space_group": "C2/m", "property": "Seebeck coefficient against doping and temperature", "of": {"carriers": "holes"}, "method": {"name": "Boltzmann equation at a constant relaxation time, on r²SCAN's bands with spin–orbit coupling", "program": "The DFT code and BoltzTraP2 26.3.1", "known_error": "In our tests on 18 doped crystals with gaps under 1 eV in r²SCAN, it missed 76 measured coefficients by 24 μV/K in the median, and nine in ten by under 100."}, "notes": ["BoltzTraP2 interpolated the bands from 608 k-points that symmetry leaves distinct, and misses further points near the edges by about 3 meV.", "Each mass is that of one parabolic band with as many holes and the same conductivity or Seebeck coefficient. Those are of the holes alone, and count the undoped crystal's own among them.", "The values without an axis are for grains of all orientations side by side. In so low a symmetry the axes are the conductivity's principal ones, which are found anew at each doping and temperature.", "While one sign of carrier conducts, the coefficient depends on how the relaxation time changes with energy, and not on its length. The second set of values has scattering in proportion to the density of states, which in doped crystals missed measurements by more, nearly always falling short, and sometimes had the wrong sign.", "Doping only moves the Fermi level in the static crystal's bands, which is crude at 10²¹ per cm³. Phonon drag and polarons are left out, and whether the crystal can be so doped or so heated isn't calculated."], "caution": "Some of these results are doubtful; see the notes after them.", "structure": {"cell": {"a": 5.317, "b": 9.214, "c": 5.332, "beta": 109.37}, "sites": [["Mg", "2a", 0, 0, 0], ["Mg", "4g", 0, 0.3308, 0], ["Hf", "2d", 0, 0.5, 0.5], ["Ti", "4h", 0, 0.1667, 0.5], ["N", "4i", 0.2351, 0, 0.7334], ["N", "8j", 0.2484, 0.3287, 0.7314]], "relaxed_in": "r²SCAN", "starting_structure": "a calculated one from the Alexandria database"}, "values": {"net_doping_per_cm3": [1e+18, 1e+19, 1e+20, 1e+21], "seebeck_coefficient_microvolt_per_K": {"300 K": [492, 300, 136, 68], "600 K": [621, 426, 242, 118], "900 K": [248, 494, 315, 156]}, "seebeck_coefficient_with_scattering_by_density_of_states_microvolt_per_K": {"300 K": [399, 213, 74, 28], "600 K": [517, 322, 143, 52], "900 K": [167, 384, 208, 84]}, "seebeck_coefficient_by_axis_microvolt_per_K": {"best conducting": {"300 K": [489, 297, 132, 60], "600 K": [609, 413, 229, 112], "900 K": [275, 484, 304, 153]}, "second": {"300 K": [492, 299, 133, 60], "600 K": [611, 415, 230, 112], "900 K": [278, 485, 305, 153]}, "third": {"300 K": [508, 317, 173, 90], "600 K": [692, 498, 313, 135], "900 K": [140, 537, 361, 165]}}, "conductivity_over_relaxation_time_1e18_per_ohm_m_s": {"300 K": [0.047, 0.47, 4.5, 31], "600 K": [0.041, 0.41, 3.9, 32], "900 K": [0.073, 0.36, 3.5, 31]}, "conductivity_over_relaxation_time_by_axis_1e18_per_ohm_m_s": {"best conducting": {"300 K": [0.066, 0.65, 6.1, 35], "600 K": [0.053, 0.53, 5.0, 36], "900 K": [0.087, 0.44, 4.2, 35]}, "second": {"300 K": [0.064, 0.63, 6.0, 35], "600 K": [0.053, 0.52, 4.9, 35], "900 K": [0.086, 0.44, 4.2, 35]}, "third": {"300 K": [0.013, 0.13, 1.3, 25], "600 K": [0.017, 0.17, 1.8, 24], "900 K": [0.047, 0.2, 2.0, 23]}}, "undoped_seebeck_coefficient_microvolt_per_K": {"600 K": -139, "900 K": -108}, "undoped_seebeck_coefficient_with_scattering_by_density_of_states_microvolt_per_K": {"600 K": -97, "900 K": -140}, "undoped_seebeck_coefficient_by_axis_microvolt_per_K": {"best conducting": {"600 K": -72, "900 K": -68}, "second": {"600 K": -47, "900 K": -70}, "third": {"600 K": -421, "900 K": -230}}, "undoped_conductivity_over_relaxation_time_1e18_per_ohm_m_s": {"600 K": 0.0022, "900 K": 0.068}, "undoped_conductivity_over_relaxation_time_by_axis_1e18_per_ohm_m_s": {"best conducting": {"600 K": 0.0026, "900 K": 0.078}, "second": {"600 K": 0.0025, "900 K": 0.077}, "third": {"600 K": 0.0014, "900 K": 0.049}}, "undoped_carriers_of_each_sign_per_cm3": {"600 K": 2.3e+16, "900 K": 7.8e+17}, "fermi_level_below_the_valence_band_top_eV": {"300 K": [-0.07, -0.01, 0.08, 0.24], "600 K": [-0.22, -0.1, 0.03, 0.22], "900 K": [-0.38, -0.23, -0.04, 0.19]}, "conductivity_mass_in_electron_masses": {"300 K": [0.59, 0.6, 0.63, 0.9], "600 K": [0.69, 0.7, 0.73, 0.89], "900 K": [0.79, 0.79, 0.81, 0.91]}, "seebeck_mass_in_electron_masses": {"300 K": [0.99, 1.0, 1.1, 2.3], "600 K": [1.4, 1.4, 1.5, 2.2], "900 K": [1.7, 1.7, 1.8, 2.2]}, "highest_power_factor_over_relaxation_time_1e10_W_per_m_K2_s": {"300 K": 14, "600 K": 44, "900 K": 75}, "doping_at_that_power_factor_per_cm3": {"300 K": 1e+21, "600 K": 1e+21, "900 K": 1e+21}, "seebeck_coefficient_at_that_power_factor_microvolt_per_K": {"300 K": 68, "600 K": 118, "900 K": 156}, "with_a_coefficient_of_at_least_100_microvolt_per_K": {"highest_power_factor_over_relaxation_time_1e10_W_per_m_K2_s": {"300 K": 8.6}, "doping_at_that_power_factor_per_cm3": {"300 K": 2e+20}, "seebeck_coefficient_at_that_power_factor_microvolt_per_K": {"300 K": 101}}, "gap_of_these_bands_eV": 0.84}, "ground_state": {"method": "r²SCAN", "program": "dft", "energy_above_hull_meV_per_atom": 21, "magnetic_order": "none"}, "notes_on_the_results": {"notes": ["The undoped crystal's own electrons and holes change the coefficient by 10 μV/K or more up to 10¹⁹ per cm³ at 900 K, and the second set's often at heavier doping and lower temperature too. Those values hang on the gap, and on giving electrons and holes the same relaxation time. r²SCAN usually makes a gap too narrow. HSE06 gives these bands a gap of 1.49 eV.", "The bands have a gap of 0.84 eV, against a gap of 0.86 eV without spin–orbit coupling.", "Within 0.3 eV of their top, the valence bands have maxima at Γ (one valley), at Γ (one valley, 0.04 eV lower) and at Γ (one valley, 0.24 eV lower).", "The undoped values hang on the gap, and the coefficient above all on the assumption that electrons and holes have the same relaxation time. At 600 K they hold only for a perfect crystal, since a real one's defects can outnumber so few carriers. At 300 K the gap is too wide for the sums to give them.", "The highest power factor is sought among the dopings of 10¹⁷ to 10²¹ per cm³ that give the coefficient the carriers' own sign, and leave the Fermi level within 0.5 eV of the gap. At 300, 600 and 900 K it is still rising at one of those limits. At 300 K its coefficient is under 100 μV/K in size, so the carriers' own conduction of heat would leave a poor thermoelectric.", "The remaining notes are on the crystal's structure and ground state.", "At its size, the gap in r²SCAN is typically 20 to 40% too narrow, by our tests, and can be under half the real one."]}, "run_times": {"this_property": ["r²SCAN+SOC single point with band energies, 3 runs (12 atoms, 160 k-points): from 29 s (bands at 94 k-points) to 39 s (bands at 296 k-points) on 16 vCPUs (Intel Xeon), summing to 1.8 min.", "BoltzTraP2, band interpolation and Boltzmann transport (12 atoms, 6 bands, 608 irreducible k-points): 7 s on 4 vCPUs (Intel Xeon).", "BoltzTraP2, band interpolation and search for valleys (12 atoms, 6 bands, 608 irreducible k-points): 5 s on 4 vCPUs (Intel Xeon).", "Together these used 29 vCPU-minutes."]}}